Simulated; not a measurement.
{"formula": "Bi2NiO6", "space_group": "P4_2/mnm", "property": "dielectric response", "method": {"name": "PBEsol+U (U = 6.2 eV on Ni) perturbation theory, at 0 K", "program": "dft", "known_error": "In our tests of PBEsol on magnetic insulators, nearly all with a U, the electronic permittivity was typically 17% above the measured one (17 crystals, whose mean errors ran from 5 to 40%), and the static one typically 15% off, mostly too high, and at worst by about 43% (19, many measured at room temperature)."}, "notes": ["The values leave out spin–orbit coupling.", "The remaining notes are on the crystal's structure and ground state.", "The ground state's band edges weren't searched for again with spin–orbit coupling, so its gap with that may be too wide. The ground state's two gaps alone don't show whether spin–orbit coupling has inverted the bands.", "In our tests on oxides of divalent Mn or Ni, the gap in r²SCAN with a U was mostly too narrow, by up to 1.8 eV.", "r²SCAN+U can choose the wrong magnetic order, or give one to a crystal that really has none."], "structure": {"cell": {"a": 4.83, "c": 9.727}, "sites": [["Bi", "4e", 0, 0, 0.3329], ["Ni", "2a", 0, 0, 0], ["O", "4f", 0.3012, 0.3012, 0], ["O", "8j", 0.309, 0.309, 0.3366]], "relaxed_in": "r²SCAN+U (U = 2.4 eV on Ni)", "starting_structure": "a calculated one from the Materials Project"}, "values": {"static_permittivity": null, "electronic_permittivity": null, "ionic_permittivity": null, "refractive_index": null, "principal_refractive_indices": null, "birefringence": null, "reflectance_below_the_gap": null, "electronic_polarisability_Å3_per_formula_unit": null, "static_permittivity_tensor": null, "electronic_permittivity_tensor": null, "born_charges_e": null, "infrared_active_frequencies_cm-1": null, "permittivity_that_each_adds": null, "other_optical_frequencies_cm-1": null, "highest_polar_longitudinal_frequency_cm-1": null}, "ground_state": {"method": "r²SCAN+U", "program": "dft", "energy_above_hull_meV_per_atom": 13, "magnetic_order": "antiferromagnetic"}, "notes_on_the_results": {"notes": ["No permittivity is given. In r²SCAN+U the gap is under 0.3 eV, so the crystal was relaxed again in PBEsol+U, with a U of 6.2 eV on Ni. These results are for that crystal, and the structure that is given is the one from which it began. The new cell is 0.6% larger, and its gap on the k-mesh is 0.05 eV. In PBEsol+U the crystal has no gap, so it screens a steady field completely."]}, "run_times": {"this_property": ["PBEsol+U single point, 2 runs (36 atoms, 24 k-points, spin-polarised): 25 to 28 s each on 4 vCPUs (AMD EPYC).", "PBEsol+U single point (36 atoms, 192 k-points, spin-polarised): 58 s on 16 vCPUs (AMD EPYC).", "PBEsol+U search for the lowest filling of the orbitals (36 atoms, 12 k-points, spin-polarised, light settings): 27 s on 4 vCPUs (AMD EPYC).", "PBEsol+U relaxation, 2 runs (36 atoms, spin-polarised): 72 s (54 k-points, 5 steps) and 2.8 min (90 k-points, 3 steps) on 16 vCPUs.", "PBEsol+U single point with band energies, 3 runs (36 atoms, 192 k-points, spin-polarised): from 2.0 min (bands at 36 k-points) to 9.2 min (bands at 121 k-points) on 16 vCPUs, summing to 17 min.", "Together these used 5.9 vCPU-hours."]}}